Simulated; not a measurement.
{"formula": "Cu2InGaTe2Se2", "space_group": "C2", "property": "point defect", "of": {"defect": "Mg on In's site"}, "method": {"name": "HSE06 supercell at one k-point, with the atoms held where r²SCAN+rVV10 left them after a search in PBEsol, and corrected for its size", "program": "VASP 6.6.1, with our DFT code for the band gap and the permittivities, and pydefect 0.10.1 for the correction", "known_error": "Only two deep acceptors' levels were checked, which were 0.06 and 0.13 eV deeper than measured."}, "notes": ["Charges from +1 to −1 were calculated, in a supercell of 48 atoms whose images lie 11.0 Å apart. There, at one mean-value k-point, away from Γ, VASP relaxed eight defect structures with PBEsol, and then, with r²SCAN+rVV10, the best at each charge that the defect held. A relaxation stops, often at its first step in the second functional, once it is predicted to gain under 4 meV more in the first or 8 meV in the second, and that gain is counted. One that runs out of steps may have up to 50 meV left. The size correction (after Kumagai and Oba) uses a static permittivity of 12.0 to 12.6 by axis, from our DFT code's perturbation theory with r²SCAN. That functional gives this crystal a direct gap of only 0.38 eV, so the permittivity is a rough one, from a coarse k-mesh that avoids the points of high symmetry.", "Only the nearest neighbours are listed, so longer bonds may be left out.", "A shallow level's depth isn't the hybrid's own, since the model takes its mass and permittivity from the study in r²SCAN.", "The remaining notes are on the crystal's structure and ground state.", "r²SCAN+rVV10 puts Cu's and Ag's filled d levels too high, so such a compound's gap is typically 0.6 to 1.1 eV too narrow, and can close.", "With spin–orbit coupling a gap in r²SCAN+rVV10 is usually too narrow, so it needn't be nearer the real one than the gap without."], "caution": "Some of these results are doubtful; see the notes after them.", "values": {"host_band_gap_eV": 0.97, "stable_charges": [0, -1], "transition_levels": [{"charges": "0/-1", "above_valence_band_eV": 0.03, "below_conduction_band_eV": 0.94, "kind": "shallow acceptor"}]}, "structure": {"cell": {"a": 8.336, "b": 11.744, "c": 5.893, "beta": 134.89}, "sites": [["Cu", "2a", 0, 0, 0], ["Cu", "2b", 0, 0.2748, 0.5], ["In", "2a", 0, 0.5055, 0], ["Ga", "2b", 0, 0.769, 0.5], ["Te", "4c", 0.2236, 0.1433, 0.9858], ["Se", "4c", 0.2354, 0.8826, 0.4725]], "relaxed_in": "r²SCAN+rVV10", "starting_structure": "a calculated one from the Materials Project"}, "ground_state": {"method": "r²SCAN+rVV10", "program": "our DFT code", "energy_above_hull_meV_per_atom": 34, "magnetic_order": "none"}, "notes_on_the_results": {"notes": ["VASP then ran HSE06 on two of the defect's structures and on the perfect cell, with the atoms held. Those are the states that were stable in r²SCAN or might become so, and the hybrid hasn't tested any other charge. The valence-band top is the perfect cell's highest level, moved by r²SCAN's step from its k-point to the true top, and the gap of 1.0 eV is HSE06's by our DFT code. These values leave out spin–orbit coupling, which narrows the ground state's gap by 0.11 eV.", "As the Fermi level rises through the gap, the defect's charge goes from 0 to −1. (0/−1) is shallow: no deeper state of its hole was found, and a hydrogen-like model with a calculated band mass of 0.35 free-electron masses binds it by roughly 0.031 eV. No positive state was found to be stable in the gap.", "Counting from the valence-band top, the study from r²SCAN+rVV10's energies, in the same gap, has (0/−1) shallow, about 0.031 eV from the valence-band top by a hydrogen-like model.", "At a charge of −1, it has 2 Se at 2.55 Å and 2 Te at 2.73 Å, where In had 2 Se at 2.63 Å and 2 Te at 2.77 Å.", "In HSE06 some of the charge is in a band at a charge of 0, so that state is left out.", "These further numbers aren't settled. A state at a charge of 0 isn't counted, since some of the charge is in a band. If it is counted, then by HSE06's own states, at 0 and −1, (0/−1) lies 0.09 eV above the valence-band top. The energy of so spread a hole depends on the cell. At its one k-point, the perfect crystal's highest filled level lies 0.16 eV below the valence-band top, and the hole gains up to 0.11 eV by exchange with itself."]}, "run_times": {"this_property": ["Our DFT code, r²SCAN single point, 2 runs (8 atoms): 21 s (48 k-points) and 23 s (200 k-points) on 4 vCPUs.", "Our DFT code, r²SCAN single point with band energies (8 atoms, 128 k-points, bands at 180 k-points): 18 s on 16 vCPUs (AMD EPYC).", "Our DFT code, r²SCAN single point with band energies, 2 runs (8 atoms): 15 s (128 k-points, bands at 5 k-points) and 19 s (112 k-points, bands at 4 k-points) on 4 vCPUs.", "Our DFT code, HSE06 single point with band energies (8 atoms, 75 k-points, bands at 2 k-points): 2.3 min on 16 vCPUs (AMD EPYC).", "Our DFT code, HSE06 single point (8 atoms, 75 k-points): 77 s on 16 vCPUs (AMD EPYC).", "Our DFT code, r²SCAN DFPT permittivity and Born charges with their ground state (8 atoms, 45 k-points): 8.3 min on 4 vCPUs (Intel Xeon 6975P-C).", "Our DFT code, r²SCAN DFPT Γ-point phonons with their ground state (8 atoms, 45 k-points): 45 min on 4 vCPUs (Intel Xeon 6975P-C).", "pydefect, finite-size charge corrections, 8 runs: 2 to 3 s each on 4 vCPUs, summing to 20 s.", "Its runs, timed or not, include those on the perfect crystal, and the semilocal search for the defect's structures."]}}